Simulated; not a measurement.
{"formula": "RaF4", "space_group": "R-3m", "property": "spin–orbit splittings at the band edges", "method": {"name": "r²SCAN with spin–orbit coupling", "program": "dft", "known_error": "In our tests on 11 semiconductors with no atom heavier than tellurium, r²SCAN's split-off energies were typically 5% under the measured ones (in Carrier and Wei, arXiv:cond-mat/0403409), while its gaps are usually too narrow, and its spin splittings have had only one test against measurement (Sakano et al., arXiv:1205.3005)."}, "notes": ["The bands, and so the gap, were made self-consistent with spin–orbit coupling, with no atom moved.", "The crystal has an inversion, which with time reversal keeps every level twofold, so no band's spins are split.", "Coordinates of k are in the reciprocal axes of the conventional cell.", "The remaining notes are on the crystal's structure and ground state.", "Nearly all the compounds of Ra from which the hull is built are copies of like elements' compounds, so a missing competing phase is likelier than usual.", "The gap of a halide in r²SCAN is typically 25 to 35% too narrow, by our tests."], "values": {"r²SCAN_gap_without_the_coupling_eV": 1.99, "r²SCAN_gap_with_the_coupling_eV": 1.93, "valence_top_at": "zone-boundary point k = (0.5, 0, 0.5)", "conduction_bottom_at": "near k = (0.01, 0, 0.54)", "valence_spin_splitting_meV": 0, "valence_spin_splitting_coefficient_α_eV_Å": 0, "conduction_spin_splitting_meV": 0, "conduction_spin_splitting_coefficient_α_eV_Å": 0}, "structure": {"cell": {"a": 4.819, "c": 11.241}, "sites": [["Ra", "3a", 0, 0, 0], ["F", "6c", 0, 0, 0.2455], ["F", "6c", 0, 0, 0.4284]], "relaxed_in": "r²SCAN", "starting_structure": "a guess, made by putting other elements into another crystal's structure, with its cell estimated from like compounds, by learned potentials and a fit to DFT's volumes"}, "ground_state": {"method": "r²SCAN", "program": "dft", "energy_above_hull_meV_per_atom": 0, "magnetic_order": "none"}, "notes_on_the_results": {"notes": ["Without the coupling, neither edge is a threefold level that lies clear of the other bands, so no split-off energy is given.", "The remaining notes are on the crystal's structure and ground state.", "The crystal's relaxation began in space group P-1 with 10 atoms in the primitive cell, and ended within 0.03 Å of the higher symmetry of space group R-3m."]}, "run_times": {"this_property": ["r²SCAN+SOC single point with band energies (5 atoms, 5×5×5 k-mesh, with a search for the band edges over many further k-points): 64 s on 16 vCPUs (Intel Xeon)."]}}